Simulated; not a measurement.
{"formula": "Y2Au3Ga6", "space_group": "P-62m", "property": "Bader charges", "method": {"name": "r²SCAN, with Bader's analysis of the density", "program": "our DFT code", "known_error": "In our tests on over 100 crystals, our DFT code's and VASP's mean charges of an element differed by 0.01 e in the median, and by about 0.3 e at most, in perchlorates, where our DFT code's match a calculation with all the electrons."}, "notes": ["Sites are numbered by element in the order of the structure's list, and are given only where an element's atoms differ by 0.05 e or more.", "A Bader charge is not an oxidation state: in a salt it's usually smaller, and in an alloy it also counts how the atoms share the space.", "Our own script averages the atoms' charges, and gives any maximum of the density on a bond between two like atoms of a non-metal or metalloid to those atoms.", "Electrons between the atoms, as in an electride, count as an atom's unless the density has a maximum there.", "The values leave out spin–orbit coupling."], "structure": {"cell": {"a": 7.691, "c": 4.215}, "sites": [["Y", "2c", "1/3", "2/3", 0], ["Au", "3g", 0.3724, 0, 0.5], ["Ga", "3f", 0.1909, 0, 0], ["Ga", "3g", 0.6961, 0, 0.5]], "relaxed_in": "r²SCAN", "starting_structure": "a calculated one from the Alexandria database"}, "values": {"mean_charges_e": {"Y": 1.82, "Au": -1.51, "Ga": 0.15}, "charges_of_unlike_sites_e": {"Ga1": 0.08, "Ga2": 0.22}, "mean_basin_volumes_Å3": {"Y": 16.5, "Au": 26.8, "Ga": 17.1}}, "ground_state": {"method": "r²SCAN", "program": "our DFT code", "energy_above_hull_meV_per_atom": 20, "magnetic_order": "none"}, "run_times": {"this_property": ["Our DFT code, r²SCAN single point with Bader charges (11 atoms, 588 k-points): 55 s on 4 vCPUs (AMD EPYC)."]}}